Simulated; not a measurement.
{"formula": "CaV2O4", "space_group": "R3m", "property": "orbital make-up of the electronic states", "method": {"name": "r²SCAN+U (U = 1 eV on V), with Löwdin's projections of the states", "program": "our DFT code", "known_error": "In our tests on eleven compounds of Cr to Ni, VASP's U, which acts on other orbitals than our DFT code's, gave the d states 1 to 9 points more of the valence edge, in one made the lowest empty state another band's, and moved the d states' centre up by up to 0.4 eV and the anion's p down by up to 0.6 in the five where those were compared, while another choice of orbitals often changes a share by 10 to 60% of itself."}, "notes": ["Our DFT code projects the states on free atoms' orbitals, made orthogonal by Löwdin's method, and our own script averages over energy, so counts and shares are approximate.", "A shell's centre is the mean energy of the middle 80% of its filled states, over all its element's atoms, and its marks are the means around their 10% and 90% points. Its count includes its share of the bonds, so a formally empty shell has one too.", "What a shell has below the lowest energy that is counted, as in the 2s bands of N, O and F, is left out, so its count can be short.", "Energies are from the valence-band top, and states are counted down to −12 eV. A shell may have gaps between its marks, so its centre is a mean and needn't be a level. Weight in a distant band can pull a mark far out, and the centre too.", "The U lowers the filled states of the shell that it acts on and raises the empty ones, so these figures depend on its size.", "The shares of the highest filled and the lowest empty state are means over any states that are degenerate with them. Those within 0.3 eV can differ, since a flatter band nearby can outweigh that state.", "The rest of the states lies in shells that aren't named, such as most elements' outer s, or in no orbital, as between the atoms. Most metals' empty p shells aren't projected on, so their neighbours' counts and shares take in part of that weight.", "The empty d shell of Ca is projected on for the shares, and not for the counts.", "The d shell of Ca is wide enough to take in part of the neighbours' states, so its weight in the filled states can be too high.", "The remaining notes are on the crystal's structure and ground state.", "In our tests on oxides, the gap in r²SCAN with a U missed measured ones by 0.5 eV on average, and was about as often too wide as too narrow.", "r²SCAN+U can choose the wrong magnetic order, or give one to a crystal that really has none."], "caution": "The crystal's structure or ground state is in some doubt; see the notes after the results.", "structure": {"cell": {"a": 6.105, "c": 15.719}, "sites": [["Ca", "3a", 0, 0, 0], ["Ca", "3a", 0, 0, 0.3758], ["V", "3a", 0, 0, 0.6201], ["V", "9b", 0.1695, 0.8305, 0.8327], ["O", "3a", 0, 0, 0.2357], ["O", "3a", 0, 0, 0.7458], ["O", "9b", 0.1481, 0.8519, 0.1016], ["O", "9b", 0.1701, 0.8299, 0.5715]], "relaxed_in": "r²SCAN+U (U = 1 eV on V)", "starting_structure": "a calculated one from the Materials Project"}, "values": {"filled_shells": {"V 3d": {"electrons_per_atom": 3.1, "centre_eV": -2.45, "lower_mark_eV": -5.6, "upper_mark_eV": -0.2}, "O 2p": {"electrons_per_atom": 5.1, "centre_eV": -4.22, "lower_mark_eV": -5.7, "upper_mark_eV": -2.6}}, "shares_within_0.3_eV_of_the_valence_band_top_percent": {"V 3d": 79, "O 2p": 18, "Ca 3d": 1, "the rest": 2}, "shares_within_0.3_eV_of_the_conduction_band_bottom_percent": {"V 3d": 87, "O 2p": 9, "Ca 3d": 3, "the rest": 1}, "shares_of_the_highest_filled_state_percent": {"V 3d": 70, "O 2p": 26, "Ca 3d": 2, "the rest": 2}, "shares_of_the_lowest_empty_state_percent": {"V 3d": 84, "O 2p": 9, "Ca 3d": 5, "the rest": 1}}, "ground_state": {"method": "r²SCAN+U", "program": "our DFT code", "energy_above_hull_meV_per_atom": 136, "magnetic_order": "antiferromagnetic"}, "notes_on_the_results": {"notes": ["The remaining notes are on the crystal's structure and ground state.", "The crystal lies 136 meV per atom above another structure of this formula, one from the Materials Project in space group P2_1/c.", "In its magnetic order, a distortion strains the crystal by up to 0.5% and shifts atoms by up to 0.03 Å, which is averaged out in the structure that is given.", "The electrons with a U may settle in several states, and this is the lowest that a search found in this cell."]}, "run_times": {"this_property": ["Our DFT code, r²SCAN+U single point with density of states, 2 runs (28 atoms, 48 k-points, 567-point k-mesh for the density of states, spin-polarised): 4.7 to 4.8 min each on 16 vCPUs (AMD EPYC).", "Of these, the runs added for the analysis of the shells (methods run: r²SCAN+U) used 76 vCPU-minutes.", "Of these, the runs added for the analysis of the band edges (methods run: r²SCAN+U) used 77 vCPU-minutes.", "A calculation may also rest on runs that weren't added for it."]}}